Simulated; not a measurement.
{"formula": "Ti2Rh3Zn", "space_group": "P4/mmm", "property": "plasma frequency and Fermi velocity", "method": {"name": "r²SCAN", "program": "The DFT code and BoltzTraP2 26.3.1", "known_error": "In our tests on 28 metals, its plasma frequencies missed the measured ones by 13% in the median and were mostly too high, most of all in the magnets Fe and FeSn, at 1.7 and 2.6 times the measured."}, "notes": ["BoltzTraP2 interpolated the bands from 528 irreducible k-points. The sums over the Fermi surface are at 300 K, without spin–orbit coupling. The plasma frequency is Drude's, unscreened. All electrons are taken to have one mean free path λ, which isn't calculated. Correlations that make electrons heavier are left out."], "structure": {"cell": {"a": 3.11, "c": 8.852}, "sites": [["Ti", "2g", 0, 0, 0.1762], ["Rh", "1c", 0.5, 0.5, 0], ["Rh", "2h", 0.5, 0.5, 0.3308], ["Zn", "1b", 0, 0, 0.5]], "relaxed_in": "r²SCAN", "starting_structure": "a calculated one from the Alexandria database"}, "values": {"plasma_frequency_eV": 3.4, "rms_fermi_velocity_1e5_m_per_s": 3.29, "resistivity_times_mean_free_path_1e-16_ohm_m2": 14.9, "lowest_plasma_frequency_eV": 1.61, "highest_plasma_frequency_eV": 4.01, "resistivity_times_mean_free_path_along_best_axis_1e-16_ohm_m2": 10.7, "resistivity_times_mean_free_path_along_worst_axis_1e-16_ohm_m2": 69.0}, "ground_state": {"method": "r²SCAN", "program": "dft", "energy_above_hull_meV_per_atom": 35, "magnetic_order": "none"}, "notes_on_the_results": {"notes": ["The plasma frequency is 4.01 eV in the ab plane and 1.61 along c, with a root mean square of 3.40. On their own k-mesh, these sums have 0.58 states per eV and atom at the Fermi level.", "The resistivity times λ is 10.7 × 10⁻¹⁶ Ω m² in the ab plane and 69.0 along c, with a harmonic mean of 14.9."]}, "run_times": {"this_property": ["r²SCAN single point with band energies, 4 runs (6 atoms, 486 k-points): from 8 s (bands at 98 k-points) to 20 s (bands at 320 k-points) on 4 vCPUs (AMD EPYC), summing to 60 s.", "r²SCAN single point with band energies (6 atoms, 486 k-points, bands at 528 k-points): 6 s on 16 vCPUs (AMD EPYC).", "BoltzTraP2, band interpolation and Boltzmann transport, 3 runs (6 atoms, 6 bands): from 3 s (528 irreducible k-points) to 4 s (216 irreducible k-points) on 4 vCPUs (AMD EPYC), summing to 11 s.", "Together these used 6.3 vCPU-minutes."]}}